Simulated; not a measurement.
{"material": "IrGa on 4H-SiC(000-1)", "family": "contacts to silicon carbide", "design": {"semiconductor": "4H-SiC", "face": "(000-1)", "contact": "IrGa"}, "name": "IrGa on 4H-SiC(000-1)", "semiconductor": "4H-SiC", "semiconductor_face": "(000-1)", "contact": "IrGa", "contact_structure": "relaxed from COD 1523837", "contact_space_group": "Pm-3m", "spin": "none, so any magnetic order is left out", "terminating_element": null, "segregated_element": null, "method": "Periodic cells of alternating semiconductor and contact, each with two interfaces and its own orientation of the contact, which takes the strain. The learned potential PET-MAD chose each cell's endings and arrangement. Our DFT code then relaxed all but the semiconductor's middle in r²SCAN (PAW, 480 eV). A barrier joins r²SCAN's Fermi level to the bulk's HSE06 band edges through the electrostatic potential in that middle, with spin–orbit coupling in the valence edge. It is the named face's, and the interface energy is the mean of that face's and the opposite one's. The interface energy is against the bulk semiconductor and the strained contact, whose strain energy is the learned potential's, at the chemical potentials given, which are in the middle of any range that is left free, and against the pure element for any added atoms. That with no reservoir has each cell at the potentials that favour it least, of those that the two crystals allow. A relaxation has settled once its forces are under 0.12 eV/Å and the next step promises under 0.03 eV, or once they are under 0.35 eV/Å and two steps have gained under 0.03 eV.", "check_against_measurements": {"summary": "This method failed its comparison with measurements on such contacts. Against 8 published barriers of cleanly laid or reacted contacts on bare 6H-SiC, it was 0.39 eV off (root mean square), and 0.18 eV too high on average. Seven more, on oxygen-covered 3C-SiC, were 0.71 eV too low. Over all 15, the difference between two contacts was 0.51 eV off, which is worse than the 0.41 eV of predicting none, and had the right sign in only 12 of 23 pairs that differ by 0.2 eV or more. Most compounds, and interface energies, are unchecked. The calculated gaps are 0.11 to 0.14 eV under the measured ones in Hara's thesis (Kyoto University). So these values are this method's, and aren't known to be a real contact's.", "properties": {}}, "notes": ["with one cell, the barrier is that of the arrangement found, and another search could give a different one", "on this polar face the barrier is rough, as the potential's slope in the semiconductor's middle is followed in a straight line to the face", "every interface is clean and at 0 K; the search lets the outer 3 to 4 Å of each crystal mix, which for a reactive metal can take up most or all of the contact, as that may be only 11 Å thick", "the search is short and can miss the lowest arrangement, and the barriers have no image lowering or band bending", "the k-mesh is shifted to leave out the zone's centre, so states at a band's very edge aren't sampled; a negative barrier means that the Fermi level lies in the band, and its size is rough", "VASP supplied the band edges' small steps from the k-mesh to the true extrema, and the spin–orbit shift", "the search could add or remove outer atoms, so the element that meets the contact needn't be the one that usually ends this face"], "electron_barrier_eV": 1.22, "hole_barrier_eV": 1.91, "hse06_band_gap_eV": 3.14, "interface_energy_J_per_m2": 1.0, "interface_energy_with_no_reservoir_J_per_m2": 1.7, "values_are": "means over the cells", "cells_without_a_result": 0, "barrier_standard_error_eV": 0.27, "barrier_standard_error_is": "from the 0.27 eV by which such a contact's cells usually scatter", "chemical_potentials_against_the_elements_eV": {"Si": -0.36, "C": -0.36, "Ir": -0.43, "Ga": -0.43}, "cells": [{"contact_face": "(111)", "contact_strains_percent": [-4.9, -4.9], "area_angstrom2": 57.4, "formula": "C55Ga24Ir29Si63", "electron_barrier_eV": 1.22, "hole_barrier_eV": 1.91, "interface_energy_J_per_m2": 1.0, "rough_electron_barrier_at_the_opposite_face_eV": 2.04, "k_mesh": [4, 4, 1], "largest_force_eV_per_angstrom": 0.112, "relaxation_settled": true, "thickest_mixed_layer_angstrom": 0.0, "contact_atoms": 53, "contact_atoms_over_3.6_angstrom_from_the_semiconductors": 36, "structure_from_the_learned_potential": {"lattice_angstrom": [[6.152, 5.327, 0.0], [-7.689, 2.664, 0.0], [0.058, 2.085, 35.273]], "species": ["Ga", "Ga", "Ga", "Ga", "Ir", "Ir", "Ir", "Ir", "Ga", "Ga", "Ga", "Ga", "Ir", "Ir", "Ir", "Si", "Si", "Si", "Si", "Si", "Si", "Si", "C", "C", "C", "C", "C", "C", "Si", "Si", "Si", "Si", "Si", "Si", "Si", "C", "C", "C", "C", "C", "C", "C", "Si", "Si", "Si", "Si", "Si", "Si", "Si", "C", "C", "C", "C", "C", "C", "C", "Si", "Si", "Si", "Si", "Si", "Si", "Si", "C", "C", "C", "C", "C", "C", "C", "Si", "Si", "Si", "Si", "Si", "Si", "Si", "C", "C", "C", "C", "C", "C", "C", "Si", "Si", "Si", "Si", "Si", "Si", "Si", "C", "C", "C", "C", "C", "C", "C", "Si", "Si", "Si", "Si", "Si", "Si", "Si", "C", "C", "C", "C", "C", "C", "C", "Si", "Si", "Si", "Si", "Si", "Si", "Si", "C", "C", "C", "C", "C", "C", "C", "Si", "Si", "Si", "Si", "Si", "Si", "Si", "Ir", "Ir", "Ir", "Ir", "Ir", "Ir", "Ga", "Ga", "Ga", "Ga", "Ir", "Ir", "Ir", "Ir", "Ga", "Ga", "Ga", "Ga", "Ir", "Ir", "Ir", "Ir", "Ga", "Ga", "Ga", "Ga", "Ir", "Ir", "Ir", "Ir", "Ga", "Ga", "Ga", "Ga", "Ir", "Ir", "Ir", "Ir"], "cartesian_positions_angstrom": [[-5.552, 2.522, -15.122], [1.366, 3.79, -15.046], [-1.694, 1.175, -14.974], [-2.492, 5.146, -14.921], [-0.157, 5.601, -14.294], [3.646, 4.281, -14.227], [0.582, 1.623, -14.187], [-3.238, 2.936, -14.2], [-1.751, 7.194, -13.251], [2.15, 6.141, -13.086], [-4.361, 4.87, -12.67], [-1.044, 3.306, -13.032], [-5.597, 2.613, -12.562], [1.283, 3.94, -12.403], [-1.594, 0.914, -12.014], [-1.244, 7.872, -10.792], [2.85, 5.074, -10.726], [0.097, 5.084, -10.457], [-4.659, 2.562, -10.395], [1.52, 2.661, -10.353], [-3.092, 5.19, -10.449], [-1.548, 2.269, -10.047], [-1.487, 6.123, -9.974], [-3.08, 3.416, -9.762], [3.124, 3.484, -9.734], [1.557, 6.103, -9.757], [-6.18, 3.532, -9.734], [-0.048, 3.404, -9.639], [-1.522, 6.212, -7.992], [1.556, 6.183, -7.883], [-1.537, 0.991, -7.898], [3.093, 3.558, -7.879], [-6.172, 3.547, -7.861], [-3.099, 3.538, -7.875], [0.001, 3.536, -7.802], [4.641, 4.478, -7.335], [0.001, 7.084, -7.29], [-1.557, 4.454, -7.267], [-4.622, 4.442, -7.252], [1.55, 4.43, -7.229], [-3.101, 1.78, -7.214], [0.01, 1.774, -7.18], [-0.001, 1.772, -5.322], [1.545, 4.44, -5.346], [-4.614, 4.441, -5.358], [4.626, 4.454, -5.391], [-3.081, 1.776, -5.34], [-1.546, 4.452, -5.364], [-0.003, 7.096, -5.375], [-6.147, 3.544, -4.716], [3.089, 3.556, -4.73], [-3.076, 3.556, -4.718], [-1.541, 6.223, -4.73], [-1.543, 0.886, -4.713], [-0.004, 3.559, -4.716], [1.531, 6.215, -4.716], [-6.152, 3.552, -2.832], [3.076, 3.552, -2.832], [-3.076, 3.552, -2.832], [-1.538, 6.215, -2.832], [-1.538, 0.888, -2.832], [0.0, 3.552, -2.832], [1.538, 6.215, -2.832], [-4.614, 2.664, -2.209], [-3.076, 5.327, -2.209], [-1.538, 2.664, -2.209], [0.0, 5.327, -2.209], [0.0, 0.0, -2.209], [1.538, 2.664, -2.209], [3.076, 5.327, -2.209], [-4.614, 2.664, -0.315], [-3.076, 5.327, -0.315], [-1.538, 2.664, -0.315], [0.0, 5.327, -0.315], [0.0, 0.0, -0.315], [1.538, 2.664, -0.315], [3.076, 5.327, -0.315], [-6.152, 3.552, 0.315], [3.076, 3.552, 0.315], [-3.076, 3.552, 0.315], [-1.538, 6.215, 0.315], [-1.538, 0.888, 0.315], [0.0, 3.552, 0.315], [1.538, 6.215, 0.315], [-6.152, 3.552, 2.203], [3.076, 3.552, 2.203], [-3.076, 3.552, 2.203], [-1.538, 6.215, 2.203], [-1.538, 0.888, 2.203], [0.0, 3.552, 2.203], [1.538, 6.215, 2.203], [0.0, 1.776, 2.826], [1.538, 4.44, 2.826], [-4.614, 4.44, 2.826], [4.614, 4.44, 2.826], [-3.076, 1.776, 2.826], [-1.538, 4.44, 2.826], [0.0, 7.103, 2.826], [-0.003, 1.768, 4.706], [1.554, 4.447, 4.714], [-4.619, 4.449, 4.724], [4.616, 4.437, 4.73], [-3.075, 1.78, 4.719], [-1.548, 4.438, 4.712], [0.001, 7.09, 4.723], [-6.155, 3.542, 5.329], [3.083, 3.566, 5.396], [-3.092, 3.555, 5.363], [-1.541, 6.2, 5.378], [-1.544, 0.884, 5.362], [0.006, 3.556, 5.294], [1.554, 6.216, 5.363], [0.025, 3.558, 7.142], [-6.161, 3.527, 7.201], [-3.119, 3.544, 7.256], [-1.544, 0.88, 7.258], [1.564, 6.227, 7.258], [-1.536, 6.187, 7.282], [3.078, 3.573, 7.314], [-1.517, 2.694, 7.753], [1.522, 2.629, 7.788], [-1.551, 7.978, 7.836], [0.045, 5.318, 7.833], [-4.657, 2.651, 7.899], [-3.093, 5.3, 7.944], [3.082, 5.37, 8.022], [-1.406, 2.873, 9.557], [0.446, 4.976, 9.64], [1.349, 2.829, 9.638], [-7.484, 2.606, 9.698], [-5.083, 2.569, 9.807], [-3.148, 5.175, 9.841], [3.17, 5.628, 10.038], [-3.059, 2.563, 11.038], [-1.226, 4.603, 11.142], [-0.238, 1.741, 11.166], [4.816, 4.374, 11.197], [-5.01, 4.509, 11.213], [1.206, 6.036, 11.605], [-6.458, 2.541, 12.479], [0.8, 3.6, 12.553], [-2.354, 0.936, 12.765], [-3.16, 5.023, 12.832], [-0.822, 5.572, 13.676], [-4.041, 2.772, 13.674], [2.924, 4.138, 13.753], [-0.12, 1.465, 13.909], [-1.665, 3.295, 14.408], [5.276, 4.565, 14.585], [2.198, 1.896, 14.56], [1.421, 5.918, 14.625], [-6.258, 2.363, 15.667], [-2.433, 1.046, 15.607], [-3.175, 5.01, 15.558], [0.653, 3.694, 15.601], [-3.953, 2.809, 16.471], [-0.119, 1.484, 16.526], [-0.876, 5.46, 16.464], [2.959, 4.14, 16.462], [5.256, 4.57, 17.402], [1.426, 5.902, 17.431], [2.204, 1.936, 17.417], [-1.65, 3.263, 17.398], [-6.269, 2.361, 18.35], [-2.419, 1.031, 18.347], [-3.178, 5.024, 18.38], [0.646, 3.701, 18.402], [2.984, 4.147, 19.231], [-0.896, 5.486, 19.221], [-0.132, 1.464, 19.216], [-3.949, 2.8, 19.19]]}, "structure_relaxed_in_r2scan": {"lattice_angstrom": [[6.152, 5.327, 0.0], [-7.689, 2.664, 0.0], [0.045, 2.064, 35.29]], "species": ["Ga", "Ga", "Ga", "Ga", "Ir", "Ir", "Ir", "Ir", "Ga", "Ga", "Ga", "Ga", "Ir", "Ir", "Ir", "Si", "Si", "Si", "Si", "Si", "Si", "Si", "C", "C", "C", "C", "C", "C", "Si", "Si", "Si", "Si", "Si", "Si", "Si", "C", "C", "C", "C", "C", "C", "C", "Si", "Si", "Si", "Si", "Si", "Si", "Si", "C", "C", "C", "C", "C", "C", "C", "Si", "Si", "Si", "Si", "Si", "Si", "Si", "C", "C", "C", "C", "C", "C", "C", "Si", "Si", "Si", "Si", "Si", "Si", "Si", "C", "C", "C", "C", "C", "C", "C", "Si", "Si", "Si", "Si", "Si", "Si", "Si", "C", "C", "C", "C", "C", "C", "C", "Si", "Si", "Si", "Si", "Si", "Si", "Si", "C", "C", "C", "C", "C", "C", "C", "Si", "Si", "Si", "Si", "Si", "Si", "Si", "C", "C", "C", "C", "C", "C", "C", "Si", "Si", "Si", "Si", "Si", "Si", "Si", "Ir", "Ir", "Ir", "Ir", "Ir", "Ir", "Ga", "Ga", "Ga", "Ga", "Ir", "Ir", "Ir", "Ir", "Ga", "Ga", "Ga", "Ga", "Ir", "Ir", "Ir", "Ir", "Ga", "Ga", "Ga", "Ga", "Ir", "Ir", "Ir", "Ir", "Ga", "Ga", "Ga", "Ga", "Ir", "Ir", "Ir", "Ir"], "cartesian_positions_angstrom": [[-5.53, 2.553, -15.141], [1.371, 3.811, -15.042], [-1.711, 1.196, -14.938], [-2.473, 5.178, -14.898], [-0.146, 5.638, -14.277], [3.653, 4.289, -14.212], [0.561, 1.631, -14.185], [-3.227, 2.988, -14.174], [-1.748, 7.224, -13.235], [2.17, 6.172, -13.074], [-4.182, 4.914, -12.618], [-1.034, 3.308, -12.949], [-5.589, 2.656, -12.597], [1.312, 3.946, -12.424], [-1.59, 0.912, -11.992], [-1.27, 7.838, -10.782], [2.843, 5.072, -10.728], [0.083, 5.046, -10.457], [-4.674, 2.543, -10.395], [1.504, 2.661, -10.367], [-3.095, 5.168, -10.432], [-1.552, 2.254, -10.03], [-1.488, 6.103, -9.975], [-3.092, 3.383, -9.759], [3.116, 3.477, -9.74], [1.543, 6.089, -9.767], [-6.196, 3.524, -9.757], [-0.057, 3.383, -9.622], [-1.526, 6.201, -7.982], [1.548, 6.182, -7.879], [-1.544, 0.991, -7.893], [3.087, 3.556, -7.879], [-6.179, 3.548, -7.861], [-3.111, 3.525, -7.868], [-0.003, 3.526, -7.79], [4.637, 4.474, -7.337], [-0.003, 7.083, -7.288], [-1.562, 4.444, -7.264], [-4.628, 4.44, -7.251], [1.544, 4.429, -7.228], [-3.108, 1.773, -7.203], [0.008, 1.768, -7.171], [0.0, 1.769, -5.318], [1.543, 4.438, -5.344], [-4.618, 4.439, -5.355], [4.625, 4.452, -5.39], [-3.086, 1.774, -5.336], [-1.55, 4.448, -5.362], [-0.004, 7.095, -5.371], [-6.148, 3.543, -4.712], [3.086, 3.555, -4.73], [-3.079, 3.555, -4.716], [-1.541, 6.22, -4.73], [-1.544, 0.884, -4.712], [-0.005, 3.557, -4.715], [1.529, 6.213, -4.713], [-6.152, 3.552, -2.832], [3.076, 3.552, -2.832], [-3.076, 3.552, -2.832], [-1.538, 6.215, -2.832], [-1.538, 0.888, -2.832], [0.0, 3.552, -2.832], [1.538, 6.215, -2.832], [-4.614, 2.664, -2.209], [-3.076, 5.327, -2.209], [-1.538, 2.664, -2.209], [0.0, 5.327, -2.209], [0.0, 0.0, -2.209], [1.538, 2.664, -2.209], [3.076, 5.327, -2.209], [-4.614, 2.664, -0.315], [-3.076, 5.327, -0.315], [-1.538, 2.664, -0.315], [0.0, 5.327, -0.315], [0.0, 0.0, -0.315], [1.538, 2.664, -0.315], [3.076, 5.327, -0.315], [-6.152, 3.552, 0.315], [3.076, 3.552, 0.315], [-3.076, 3.552, 0.315], [-1.538, 6.215, 0.315], [-1.538, 0.888, 0.315], [0.0, 3.552, 0.315], [1.538, 6.215, 0.315], [-6.152, 3.552, 2.203], [3.076, 3.552, 2.203], [-3.076, 3.552, 2.203], [-1.538, 6.215, 2.203], [-1.538, 0.888, 2.203], [0.0, 3.552, 2.203], [1.538, 6.215, 2.203], [0.0, 1.776, 2.826], [1.538, 4.44, 2.826], [-4.614, 4.44, 2.826], [4.614, 4.44, 2.826], [-3.076, 1.776, 2.826], [-1.538, 4.44, 2.826], [0.0, 7.103, 2.826], [-0.005, 1.767, 4.707], [1.554, 4.445, 4.713], [-4.617, 4.446, 4.724], [4.616, 4.436, 4.73], [-3.076, 1.779, 4.718], [-1.548, 4.439, 4.713], [0.002, 7.09, 4.72], [-6.156, 3.54, 5.321], [3.084, 3.564, 5.394], [-3.09, 3.554, 5.363], [-1.539, 6.199, 5.376], [-1.548, 0.884, 5.362], [0.006, 3.556, 5.292], [1.554, 6.214, 5.36], [0.029, 3.558, 7.135], [-6.159, 3.521, 7.187], [-3.114, 3.542, 7.259], [-1.543, 0.88, 7.258], [1.564, 6.23, 7.252], [-1.532, 6.187, 7.279], [3.081, 3.566, 7.313], [-1.509, 2.697, 7.758], [1.524, 2.622, 7.777], [-1.552, 7.976, 7.824], [0.052, 5.317, 7.834], [-4.655, 2.651, 7.892], [-3.087, 5.295, 7.949], [3.082, 5.367, 8.023], [-1.392, 2.849, 9.564], [0.447, 4.956, 9.639], [1.336, 2.808, 9.618], [-7.462, 2.584, 9.679], [-5.1, 2.581, 9.792], [-3.123, 5.183, 9.845], [3.171, 5.636, 10.033], [-3.076, 2.588, 11.013], [-1.218, 4.604, 11.141], [-0.209, 1.707, 11.142], [4.815, 4.386, 11.206], [-4.991, 4.548, 11.202], [1.23, 6.015, 11.597], [-6.431, 2.567, 12.502], [0.786, 3.555, 12.576], [-2.323, 0.982, 12.754], [-3.151, 5.015, 12.835], [-0.82, 5.554, 13.682], [-4.068, 2.781, 13.694], [2.918, 4.16, 13.703], [-0.141, 1.48, 13.928], [-1.682, 3.293, 14.414], [5.27, 4.573, 14.577], [2.179, 1.923, 14.571], [1.418, 5.922, 14.634], [-6.266, 2.36, 15.67], [-2.452, 1.049, 15.628], [-3.178, 5.019, 15.552], [0.647, 3.718, 15.624], [-3.964, 2.82, 16.486], [-0.126, 1.492, 16.524], [-0.886, 5.47, 16.491], [2.953, 4.143, 16.459], [5.247, 4.569, 17.398], [1.425, 5.91, 17.454], [2.204, 1.947, 17.432], [-1.66, 3.272, 17.421], [-6.274, 2.366, 18.369], [-2.422, 1.039, 18.371], [-3.184, 5.031, 18.42], [0.64, 3.71, 18.413], [2.976, 4.157, 19.235], [-0.902, 5.49, 19.237], [-0.136, 1.472, 19.218], [-3.952, 2.807, 19.228]]}}], "notes_on_the_results": {"notes": ["the search could add or remove atoms at the chemical potentials given, as if from a reservoir, and the interface energy includes what that gained; had the two crystals been their only source, with pure elements left over, the same cells would give 1.70 J/m², or less if those elements reacted in turn"]}, "run_times": ["structure search with the learned potential PET-MAD (171 atoms): 1,191 s on 16 vCPUs (AMD EPYC).", "r²SCAN relaxation in our DFT code (171 atoms): 129 s on 16 vCPUs (AMD EPYC).", "r²SCAN single point in our DFT code (171 atoms): 474 s on 16 vCPUs (AMD EPYC)."]}